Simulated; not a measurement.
{"material": "amorphous SiO₂/largely crystalline HfO₂ with an oxide layer of 50% Rb and 50% Tb", "family": "dipole layers between amorphous silica and largely crystalline hafnia", "design": {"dopant": "Rb", "codopant": "Tb", "share": 50}, "added_cations_1e14_per_cm2": {"Rb": 3.63, "Tb": 3.63}, "method": "Learned potentials made this structure. NEP89 quenched the two films, and PET-MAD relaxed them, and then, with every mass set to 25 u, melted the middle of the stack at 5000 K, held it at 3200 K for 4.5 ps, cooled it to 1400 K in 9 ps and then to 100 K, and relaxed it. r²SCAN in our DFT code at 500 eV (PAW, Γ point, dipole correction) then relaxed it for up to 12 steps, towards 0.12 eV/Å. Atoms tagged 0 stayed where the potentials put them, and those tagged 2 moved as one body. The undoped stacks' and crystalline oxides' values were calculated beforehand in our DFT code, with the same PAW files. A threshold shift is the vacuum step of a blank, which is the same stack with a layer of HfO₂, less this stack's. The learned potential is poor for open 4f shells, so it melted Y in place of Tb, and only the DFT relaxation tells the two apart. There Tb is trivalent, with its 4f electrons held in the core, so their levels are left out of the gap.", "check_against_measurements": "This method missed its check: for six elements, differences between mean shifts were 0.32 V off, where 0.25 was allowed and predicting no change gives 0.44. That supports a large change's direction, and not its size. The other quantities are unchecked. No measured shift was compared for Rb. No measured shift was compared for Tb.", "limits": "There is no silicon channel, gate metal or fixed charge, and the layer was put at the interface by hand. The potentials have no explicit long-range electrostatics. PET-MAD's energies favour large dipoles more than r²SCAN's do, so it probably exaggerates differences between layers. The slab's free faces can set its gap. The melt's height is fixed by an assumed volume for each oxide, which the added thickness mostly repeats.", "note": "This is one small glass. Its step scatters from glass to glass by 0.6 to 1.2 V, depending on the layer, so only the mean of many is a prediction. A state's shares are as our DFT code divides it among the atoms, and another division would give other shares.", "caution": "Some of these results are doubtful; see the notes after them.", "zero_of_the_shifts": "The blank only adds HfO₂ to HfO₂, which should shift nothing, yet its vacuum step lies 0.26 ± 0.05 V from that of the stack with no layer, for an unknown cause. So the zero of these shifts is unsure by about that much, and those from the blank were mostly more negative than the measured ones.", "threshold_shift_of_all_cells_V": {"mean": -1.155, "standard_error": 0.095, "cells": 125, "mean_from_the_stack_with_no_layer": -0.887}, "r2SCAN": {"vacuum_step_hafnia_less_silica_eV": -0.273, "slab_gap_eV": 3.789, "highest_filled_state_shares": {"O": 0.95, "Si": 0.0, "Hf": 0.04, "Rb": 0.0, "Tb": 0.0}, "lowest_empty_state_shares": {"O": 0.54, "Si": 0.08, "Hf": 0.23, "Rb": 0.13, "Tb": 0.03}, "threshold_shift_V": -1.32, "largest_force_left_eV_per_angstrom": 0.075, "dopants": {"Rb": {"effective_coordination_number": 5.62, "oxygen_bond_angstrom": 2.995, "share_of_its_oxygens_on_Si": 0.62, "share_of_its_oxygens_on_Hf": 0.38}, "Tb": {"effective_coordination_number": 5.12, "oxygen_bond_angstrom": 2.244, "share_of_its_oxygens_on_Si": 0.18, "share_of_its_oxygens_on_Hf": 0.82}}, "Si_O_Si_bridges": 47, "oxygens_on_one_Si": 3, "O_O_bonds": 0}, "structure_from_the_learned_potentials": {"cell_angstrom": [10.5, 10.5, 29.0], "elements": "O O O Si O Si O Si O O O Si Si O Si O Si O O Si O O O Si Si O O O Si Si O Si O Si O Si O Si O Si O O Si O Si O O O O Si O O O O O O O O O O Si O Si O Si O O O O O Si O O O O O Hf O Hf Hf Hf Hf O O O O Hf O O Hf O O Hf O O Hf O O Hf O O O Hf O O O O Hf O Hf Hf O O O Hf O Hf O Hf O Hf O O Hf O O O O O O O O O O Hf Hf O Hf O Hf O O Hf O Rb Rb O Tb O O Rb Tb O Tb Tb Rb O O O O", "tags": "0001011001011100000101101101110001101010100110110100101011000011010100011111211122112121222222122211211121212212221112121112222121121121221221121111111111111111", "positions_angstrom": [[5.747, 2.725, 7.476], [1.735, 3.892, 5.507], [0.318, 4.396, 7.654], [6.295, 3.048, 8.941], [6.294, 5.914, 7.336], [4.373, 2.916, 11.109], [1.501, 3.81, 9.839], [0.259, 4.372, 6.026], [9.318, 0.576, 5.246], [8.536, 5.607, 12.414], [5.131, 6.697, 5.24], [9.722, 8.84, 11.297], [0.512, 4.909, 9.17], [0.762, 2.182, 11.802], [8.843, 1.992, 5.906], [10.344, 5.91, 5.623], [7.461, 5.685, 8.438], [9.013, 8.357, 5.885], [1.593, 8.544, 7.61], [6.669, 9.284, 11.042], [6.5, 4.325, 5.285], [5.624, 8.989, 9.745], [10.313, 10.223, 11.978], [5.953, 2.95, 5.887], [1.5, 7.95, 9.137], [6.16, 8.356, 12.24], [3.918, 0.04, 8.472], [9.708, 4.928, 10.134], [9.174, 6.589, 13.529], [4.266, 8.968, 8.85], [9.634, 3.344, 5.416], [9.035, 6.769, 6.087], [1.346, 0.962, 8.278], [1.996, 2.896, 11.047], [5.532, 2.391, 12.084], [6.416, 5.857, 5.706], [0.312, 8.477, 10.119], [2.049, 9.017, 6.127], [6.839, 1.761, 9.721], [10.226, 0.905, 8.309], [7.405, 6.131, 10.019], [4.352, 7.884, 7.579], [3.193, 3.701, 6.235], [1.312, 6.334, 9.127], [8.266, 4.999, 10.95], [0.735, 9.336, 5.27], [2.988, 8.363, 9.749], [7.466, 3.648, 11.258], [9.304, 1.963, 7.475], [7.063, 1.93, 11.368], [8.743, 6.346, 7.66], [9.842, 10.011, 7.582], [10.479, 6.099, 14.314], [4.4, 3.028, 5.322], [8.251, 9.004, 10.629], [3.531, 5.275, 6.716], [5.02, 3.659, 9.814], [2.614, 4.228, 16.43], [7.236, 1.981, 5.571], [2.794, 10.474, 6.234], [9.833, 9.723, 5.982], [7.792, 6.409, 5.132], [9.978, 1.22, 11.441], [8.583, 1.686, 12.091], [3.943, 6.858, 6.342], [9.811, 1.112, 9.841], [7.516, 4.09, 8.755], [9.663, 7.891, 12.608], [2.828, 7.73, 5.529], [3.059, 2.506, 7.357], [2.815, 0.906, 7.587], [6.591, 0.287, 11.636], [2.027, 0.376, 19.613], [7.009, 5.152, 18.524], [4.181, 5.185, 18.551], [0.864, 5.569, 17.925], [0.501, 5.547, 23.438], [3.674, 2.472, 18.042], [2.333, 4.289, 18.598], [0.449, 1.751, 19.745], [2.252, 8.212, 22.333], [7.5, 5.548, 23.438], [0.908, 2.715, 17.99], [3.444, 7.696, 17.853], [7.502, 6.8, 21.854], [5.998, 7.658, 16.685], [9.25, 8.211, 22.336], [5.717, 2.375, 20.094], [7.499, 4.076, 22.05], [5.747, 2.96, 22.34], [0.5, 9.326, 22.05], [9.249, 4.4, 23.865], [7.502, 0.296, 23.444], [7.498, 1.549, 21.862], [9.242, 8.099, 20.217], [0.5, 0.295, 23.444], [5.755, 9.648, 23.865], [2.25, 4.398, 23.867], [2.363, 9.346, 18.292], [2.285, 2.857, 20.218], [7.503, 9.329, 22.046], [5.782, 7.493, 20.127], [7.773, 6.477, 19.776], [9.62, 0.497, 18.984], [5.745, 1.592, 23.816], [8.084, 9.637, 16.705], [2.248, 6.84, 23.805], [0.47, 6.711, 19.619], [5.75, 6.843, 23.808], [3.999, 5.548, 23.436], [3.883, 1.349, 19.708], [3.997, 4.074, 22.048], [9.248, 9.647, 23.868], [9.252, 1.59, 23.816], [7.494, 5.944, 16.59], [8.413, 7.214, 17.961], [2.069, 2.062, 16.511], [2.248, 1.588, 23.818], [9.038, 9.15, 18.382], [5.748, 4.402, 23.862], [6.106, 9.601, 17.296], [7.226, 9.942, 19.174], [2.325, 8.168, 20.166], [2.248, 2.957, 22.342], [0.5, 6.799, 21.852], [4.0, 6.8, 21.852], [2.253, 9.646, 23.863], [7.055, 1.874, 17.827], [9.253, 6.841, 23.81], [8.746, 4.535, 16.2], [0.506, 8.47, 18.159], [0.5, 1.548, 21.86], [5.826, 4.878, 16.131], [2.186, 5.633, 20.092], [9.248, 2.96, 22.341], [3.913, 6.853, 19.71], [3.997, 1.549, 21.86], [5.753, 8.212, 22.333], [9.46, 5.517, 20.029], [4.002, 0.295, 23.443], [4.005, 9.328, 22.049], [9.194, 2.649, 20.242], [7.639, 1.368, 19.605], [0.5, 4.075, 22.05], [0.286, 9.009, 15.092], [3.968, 0.079, 13.016], [4.27, 7.192, 14.407], [0.324, 4.65, 15.891], [3.199, 1.811, 10.646], [2.09, 0.067, 16.67], [8.205, 1.818, 15.302], [6.089, 8.248, 14.427], [4.415, 10.26, 18.572], [5.705, 3.559, 17.918], [4.093, 6.201, 16.252], [4.371, 6.393, 11.61], [8.006, 6.978, 14.633], [0.763, 2.535, 15.211], [3.165, 3.803, 11.859], [5.594, 10.133, 15.492]]}, "structure_after_r2SCAN": {"cell_angstrom": [10.5, 10.5, 29.0], "elements": "O O O Si O Si O Si O O O Si Si O Si O Si O O Si O O O Si Si O O O Si Si O Si O Si O Si O Si O Si O O Si O Si O O O O Si O O O O O O O O O O Si O Si O Si O O O O O Si O O O O O Hf O Hf Hf Hf Hf O O O O Hf O O Hf O O Hf O O Hf O O Hf O O O Hf O O O O Hf O Hf Hf O O O Hf O Hf O Hf O Hf O O Hf O O O O O O O O O O Hf Hf O Hf O Hf O O Hf O Rb Rb O Tb O O Rb Tb O Tb Tb Rb O O O O", "tags": "0001011001011100000101101101110001101010100110110100101011000011010100011111211122112121222222122211211121212212221112121112222121121121221221121111111111111111", "positions_angstrom": [[5.747, 2.725, 7.476], [1.735, 3.892, 5.507], [0.318, 4.396, 7.654], [6.298, 3.042, 8.948], [6.294, 5.914, 7.336], [4.376, 2.881, 11.112], [1.548, 3.818, 9.832], [0.259, 4.372, 6.026], [9.318, 0.576, 5.246], [8.675, 5.504, 12.377], [5.131, 6.697, 5.24], [9.769, 8.891, 11.168], [0.543, 4.9, 9.167], [0.748, 2.225, 11.788], [8.843, 1.992, 5.906], [10.344, 5.91, 5.623], [7.461, 5.685, 8.438], [9.013, 8.357, 5.885], [1.593, 8.544, 7.61], [6.756, 9.28, 10.915], [6.5, 4.325, 5.285], [5.698, 9.027, 9.632], [10.321, 10.245, 11.94], [5.953, 2.95, 5.887], [1.558, 7.945, 9.123], [6.358, 8.24, 12.037], [3.918, 0.04, 8.472], [9.72, 4.876, 10.082], [9.4, 6.561, 13.357], [4.296, 8.977, 8.83], [9.634, 3.344, 5.416], [9.035, 6.769, 6.087], [1.346, 0.962, 8.278], [2.011, 2.904, 11.055], [5.541, 2.333, 12.06], [6.416, 5.857, 5.706], [0.393, 8.578, 10.034], [2.049, 9.017, 6.127], [6.851, 1.744, 9.698], [10.226, 0.905, 8.309], [7.437, 6.119, 10.018], [4.352, 7.884, 7.579], [3.193, 3.701, 6.235], [1.323, 6.338, 9.138], [8.296, 4.956, 10.921], [0.735, 9.336, 5.27], [3.044, 8.345, 9.736], [7.448, 3.632, 11.229], [9.304, 1.963, 7.475], [7.068, 1.905, 11.352], [8.743, 6.346, 7.66], [9.842, 10.011, 7.582], [10.787, 6.118, 14.01], [4.4, 3.028, 5.322], [8.335, 9.097, 10.445], [3.531, 5.275, 6.716], [5.017, 3.634, 9.815], [2.991, 4.21, 16.114], [7.236, 1.981, 5.571], [2.794, 10.474, 6.234], [9.833, 9.723, 5.982], [7.792, 6.409, 5.132], [9.985, 1.249, 11.426], [8.589, 1.695, 12.08], [3.943, 6.858, 6.342], [9.814, 1.147, 9.829], [7.516, 4.09, 8.755], [9.739, 7.85, 12.379], [2.828, 7.73, 5.529], [3.059, 2.506, 7.357], [2.815, 0.906, 7.587], [6.638, 0.247, 11.597], [2.371, 0.387, 19.288], [7.343, 5.132, 18.248], [4.536, 5.199, 18.247], [1.264, 5.606, 17.594], [0.866, 5.558, 23.119], [4.014, 2.461, 17.731], [2.695, 4.301, 18.303], [0.802, 1.762, 19.43], [2.617, 8.222, 22.014], [7.865, 5.558, 23.119], [1.249, 2.741, 17.674], [3.797, 7.723, 17.555], [7.867, 6.81, 21.535], [6.316, 7.643, 16.432], [9.615, 8.221, 22.017], [6.072, 2.375, 19.762], [7.864, 4.086, 21.731], [6.112, 2.971, 22.021], [0.865, 9.337, 21.731], [9.614, 4.41, 23.546], [7.867, 0.306, 23.125], [7.863, 1.56, 21.543], [9.614, 8.104, 19.899], [0.866, 0.305, 23.125], [6.12, 9.659, 23.546], [2.615, 4.408, 23.548], [2.706, 9.364, 17.977], [2.644, 2.862, 19.899], [7.868, 9.339, 21.728], [6.139, 7.517, 19.794], [8.135, 6.461, 19.479], [9.982, 0.523, 18.636], [6.11, 1.602, 23.497], [8.413, 9.617, 16.414], [2.614, 6.85, 23.486], [0.837, 6.73, 19.307], [6.115, 6.853, 23.488], [4.364, 5.558, 23.117], [4.227, 1.357, 19.414], [4.362, 4.085, 21.728], [9.613, 9.657, 23.549], [9.617, 1.6, 23.497], [7.818, 5.942, 16.334], [8.733, 7.23, 17.676], [2.427, 2.08, 16.217], [2.613, 1.598, 23.499], [9.39, 9.169, 18.094], [6.113, 4.412, 23.543], [6.435, 9.574, 17.095], [7.588, 9.966, 18.896], [2.679, 8.183, 19.845], [2.613, 2.968, 22.024], [0.865, 6.81, 21.533], [4.366, 6.811, 21.533], [2.618, 9.656, 23.544], [7.44, 1.883, 17.516], [9.618, 6.851, 23.491], [9.091, 4.551, 15.92], [0.856, 8.492, 17.826], [0.865, 1.558, 21.542], [6.157, 4.903, 15.812], [2.542, 5.638, 19.789], [9.613, 2.97, 22.022], [4.271, 6.868, 19.4], [4.362, 1.559, 21.541], [6.118, 8.222, 22.014], [9.84, 5.527, 19.694], [4.368, 0.305, 23.124], [4.37, 9.338, 21.73], [9.559, 2.661, 19.923], [8.004, 1.398, 19.301], [0.865, 4.085, 21.731], [0.458, 9.069, 14.846], [4.024, -0.01, 13.177], [4.512, 7.342, 14.184], [0.681, 4.653, 15.606], [3.188, 1.799, 10.64], [2.463, 0.072, 16.323], [8.66, 1.816, 15.109], [6.398, 8.313, 14.236], [4.762, 10.258, 18.309], [6.04, 3.541, 17.575], [4.389, 6.201, 15.978], [4.438, 6.373, 11.592], [8.306, 7.012, 14.482], [1.129, 2.534, 14.897], [3.187, 3.784, 11.873], [5.88, 10.166, 15.324]]}, "notes_on_the_results": {"known_limit": "Where our DFT code holds a lanthanide's 4f shell in the core, it uses pslibrary's PAW files with an added f projector. That projector was set by agreement with VASP, so a repeat in VASP isn't wholly independent. "}, "run_times": ["melt and quench of 2 cells with the learned potential PET-MAD, 64 runs (160 atoms): 2,003 to 4,885 s each on 4 vCPUs (AMD EPYC, Intel Xeon).", "r²SCAN relaxation in our DFT code, 125 runs (160 atoms): 117 to 984 s each on 16 vCPUs (AMD EPYC, Intel Xeon).", "HSE06 single point in our DFT code, 4 runs (160 atoms): 508 to 634 s each on 16 vCPUs (AMD EPYC)."]}